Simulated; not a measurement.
{"formula": "AgAuF2", "space_group": "R-3m", "property": "optical response and colour of a metal", "method": {"name": "r²SCAN", "program": "dft", "known_error": "In our tests on 21 metals, its reflectance near 633 nm missed the measured one by 4 percentage points in the median, but by 19 to 28 in copper, TiN and AuAl₂, and in an earlier test by 38 in VN."}, "notes": ["The spectrum is that of independent particles, without local fields or spin–orbit coupling. The free electrons' damping isn't calculated, but taken as 0.1 eV. The transitions between bands are smeared by 0.1 eV, and their lifetimes, which would smooth peaks and dips, are left out.", "A reflectance is a flat surface's at normal incidence, and the colour is that of its mirror reflection in daylight. They and ε are means over polarisations. The film is free-standing and has that mean ε, and the sunlight is AM1.5G. The sphere is far smaller than the wavelength, and a value for a range is a mean over photon energy.", "r²SCAN puts the filled d bands of Ag and Au too high, so any transitions from them begin too low, in a true metal by some tenths of an eV.", "The remaining notes are on the crystal's structure and ground state.", "r²SCAN puts Cu's and Ag's filled d levels too high, so such a compound's gap is typically 1 to 2 eV too narrow, and can close."], "caution": "Some of these results are doubtful; see the notes after them.", "values": {"unscreened_plasma_energy_of_free_electrons_eV": null, "polarisation_of_plasmon_and_onset": "none, as they are those of the mean ε", "lowest_plasmon_eV": null, "interband_onset_eV": 2.81, "reflectance_percent": {"450 nm": 26, "550 nm": 21, "633 nm": 19, "650 nm": 19}, "permittivity_at_633_nm": {"ε1": 6.4, "ε2": 0.32}, "interband_ε2": {"0.5 eV": 0.0, "0.75 eV": 0.0, "1 eV": 0.0, "1.25 eV": 0.06, "1.5 eV": 0.24, "2 eV": 0.3, "3 eV": 3.1, "5 eV": 3.6}, "colour_CIELAB": {"L*": 53, "a*": 1, "b*": -9, "C*": 9}, "sunlight_absorbed_by_an_opaque_piece_percent": 81, "daylight_through_a_10_nm_film_percent": 85, "width_of_hyperbolic_range_eV": 0.0, "absorption_of_a_small_sphere_in_water_um2_per_um3": {"400 to 700 nm": 1.8, "700 to 1350 nm": 0.46}, "mean_interband_ε2_from_800_to_2500_nm": 0.05}, "structure": {"cell": {"a": 3.096, "c": 22.2}, "sites": [["Ag", "3a", 0, 0, 0], ["Au", "3b", 0, 0, 0.5], ["F", "6c", 0, 0, 0.4073]], "relaxed_in": "r²SCAN", "starting_structure": "a calculated one from the Alexandria database"}, "ground_state": {"method": "r²SCAN", "program": "dft", "energy_above_hull_meV_per_atom": 99, "magnetic_order": "none"}, "notes_on_the_results": {"notes": ["In this method it is a semimetal, whose few free carriers depend on how the Fermi level is smeared. Their plasma energy comes out about 1.4 eV (1.3 across c and 1.4 along c), which is too rough to count as a value, and the plasmon gets none either.", "Up to 8 eV, the mean ε₂ of the transitions between bands has a local peak of 14 at 3.3 eV. It first reaches 1 at 2.81 eV.", "At 633 nm, depending on the polarisation, it reflects 20% across c and 16% along c, a contrast of 4 points.", "The absorption of a small sphere of it in water has no strong, clear peak between 0.5 and 5 eV, but rises to 46 μm² per μm³ by 5 eV. The sphere's plasmon needs ε₁ near −3.5 and a small ε₂.", "From 3.45 eV to 3.96 eV, ε₁ is negative for one polarisation and positive for another, and that is the widest of several such stretches. But to count as hyperbolic it has to be larger in size than ε₂ in both, and no such range is 0.05 eV wide. Within that stretch it comes nearest at 3.60 eV, where ε is −2.2 + 10i across c and 4.8 + 3.5i along c."]}, "run_times": {"this_property": ["r²SCAN single point with independent-particle optics (4 atoms, 968 k-points, 47 bands, k·p interpolation between the k-points): 25 s on 4 vCPUs (AMD EPYC)."]}}